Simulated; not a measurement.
{"formula": "La2O3", "space_group": "P-3m1", "property": "point defect", "of": {"defect": "Au on La's site"}, "method": {"name": "HSE06 supercell at one k-point, with the atoms relaxed from where r²SCAN left them after a search in PBEsol, and corrected for its size, with r²SCAN's changes of energy in a larger supercell of 120 atoms", "program": "VASP 6.6.1, with our DFT code for the band gap and the permittivities, and pydefect 0.10.1 for the correction", "known_error": "Twelve levels of V to Ni in five semiconductors, none an oxide or halide, lay 0.2 eV too near the valence band on average and up to 0.75; those tests had no larger supercell, no relaxation in the hybrid and no 4d or 5d guest. This method failed a later check on impurities of many sorts, though it would have passed without the cases in Ge. It missed 11 of 52 measured levels, and we allowed at most a fifth. With each missed one put at a band edge, it was off by 17% of the gap on average, and a guess of mid-gap by 24%. That leaves out 54 more, which it hadn't settled or hadn't been run for. Of the 33 in hosts other than Ge it missed 2, and was off by 9%, against that guess's 24%."}, "notes": ["Charges from +4 to −4 were calculated, in a supercell of 60 atoms whose images lie 10.0 Å apart. There, at one mean-value k-point, away from Γ, VASP relaxed 44 defect structures with PBEsol, and then, with r²SCAN, the best at each charge that the defect held. A relaxation stops, often at its first step in the second functional, once it is predicted to gain under 4 meV more in the first or 8 meV in the second, and that gain is counted. One that runs out of steps may have up to 50 meV left. The size correction (after Kumagai and Oba) uses a static permittivity of 26 to 27 by axis.", "Where Au has a partly filled d or f shell, its levels are less sure, since its starting structures and spins come from semilocal functionals, and a hybrid too can misplace such a shell. Much of the conduction-band bottom lies on La, whose 4f levels r²SCAN misplaces, so the defect's levels are less sure than usual.", "Each charge's spin was chosen at a k-point that splits degenerate levels, and in PBEsol unless another came close there, so a higher one may be the true one. An electron that might trap itself beside it wasn't sought. Only the nearest neighbours are listed, so longer bonds may be left out.", "Spin–orbit coupling is left out, though it is strong in the 5d shell of Au, so any level or spin that involves that shell is less sure.", "The remaining notes are on the crystal's structure and ground state.", "The gap in r²SCAN is typically 20 to 30% too narrow, by our tests."], "caution": "Some of these results are doubtful; see the notes after them.", "structure": {"cell": {"a": 3.935, "c": 6.126}, "sites": [["La", "2d", "1/3", "2/3", 0.2461], ["O", "1a", 0, 0, 0], ["O", "2d", "1/3", "2/3", 0.6461]], "relaxed_in": "r²SCAN", "starting_structure": "a calculated one from the Materials Project"}, "values": {"host_band_gap_eV": 5.28, "stable_charges": [4, 3, 2, 0, -2, -4], "transition_levels": [{"charges": "+4/+3", "above_valence_band_eV": 0.33, "below_conduction_band_eV": 4.95}, {"charges": "+3/+2", "above_valence_band_eV": 0.74, "below_conduction_band_eV": 4.54}, {"charges": "+2/0", "above_valence_band_eV": 1.27, "below_conduction_band_eV": 4.01}, {"charges": "0/-2", "above_valence_band_eV": 2.21, "below_conduction_band_eV": 3.06}, {"charges": "-2/-4", "above_valence_band_eV": 4.25, "below_conduction_band_eV": 1.03}], "capture_of_a_carrier": {"charge_before": 3, "captures": "electron", "zero_phonon_line_eV": 4.54, "relaxation_energy_eV": 1.33, "mean_phonon_energy_meV": 91, "huang_rhys_factor": 14.7, "classical_barrier_to_nonradiative_capture_eV": 1.94, "emission_peak_if_radiative_eV": 3.21, "emission_width_at_300_K_eV": 0.84}}, "ground_state": {"method": "r²SCAN", "program": "our DFT code", "energy_above_hull_meV_per_atom": 0, "magnetic_order": "none"}, "notes_on_the_results": {"notes": ["VASP then relaxed the perfect cell and ten of the defect's structures in HSE06, on the same lattice. The perfect cell's atoms moved by up to 0.01 Å, which gained 0.01 eV, and the defect's structures were given the same moves beforehand. The valence-band top is the perfect cell's highest level, moved by r²SCAN's step from its k-point to the true top. The gap of 5.28 eV is HSE06's by our DFT code on r²SCAN's structure, less the 0.01 eV by which relaxing narrowed it at the cell's k-point.", "With r²SCAN, VASP also relaxed the states that are stable or nearly so in a larger supercell, of 120 atoms whose images lie 13.6 Å apart, and corrected them likewise. That changed their energies by −0.06 eV at +3, −0.09 eV at +2, +0.06 eV at +1, +0.03 eV at 0, +0.03 eV at −1, +0.05 eV at −2, +0.04 eV at −3 and +0.04 eV at −4. HSE06 wasn't run in that cell, and its energies at those charges are given the same changes.", "As the Fermi level rises through the gap, the defect's charge goes from +4 to +3, then +2, then 0, then −2, then −4. (+4/+3) lies 0.33 eV above the valence-band top and 4.95 eV below the conduction-band bottom. (+3/+2) lies 0.74 eV above the valence-band top and 4.54 eV below the conduction-band bottom. (+2/0) lies 1.27 eV above the valence-band top and 4.01 eV below the conduction-band bottom. It takes more than one electron at once (negative U), and there the charge +1 lies 0.58 eV higher. (0/−2) lies 2.21 eV above the valence-band top and 3.06 eV below the conduction-band bottom. It takes more than one electron at once (negative U), and there the charge −1 lies 0.52 eV higher. (−2/−4) lies 4.25 eV above the valence-band top and 1.03 eV below the conduction-band bottom. It takes more than one electron at once (negative U), and there the charge −3 lies 0.58 eV higher.", "Counting from the valence-band top, the study from r²SCAN's energies, in HSE06's gap of 5.29 eV on r²SCAN's structure, has (+3/+2) at 0.73 eV; (+2/0) at 1.16 eV; (0/−2) at 2.27 eV; (−2/−4) at 4.17 eV.", "At a charge of 0, it has 4 O at 1.97 to 2.03 Å, where La had 7 O at 2.36 to 2.73 Å (of which 3 O are now 3.52 to 3.87 Å away), and lies 1.1 Å off the site. At a charge of −2, it has 3 O at 2.01 to 2.82 Å, where La had 7 O at 2.36 to 2.73 Å (of which 4 O are now 3.03 to 3.83 Å away), and lies 1.1 Å off the site, and one O atom has moved 1.0 Å away from the defect's site. At a charge of +2, it has 4 O at 1.98 to 2.05 Å, where La had 7 O at 2.36 to 2.73 Å (of which 3 O are now 2.92 to 3.90 Å away), and lies 1.1 Å off the site, and one O atom has moved 1.9 Å off its site, and two O have formed a bond of 1.48 Å. At a charge of +3, with one unpaired electron and 91% of the atoms' spin on two O, it has 4 O at 1.98 to 2.04 Å, where La had 7 O at 2.36 to 2.73 Å (of which 3 O are now 2.83 to 3.93 Å away), and lies 1.1 Å off the site, and one O atom has moved 2.0 Å off its site, and two O have formed a bond of 1.33 Å. At a charge of −4, it has 7 O at 2.94 to 3.05 Å and 3 La at 3.15 Å, where La had 7 O at 2.36 to 2.73 Å (of which 1 O is now 4.00 Å away), and lies 0.7 Å off the site, and 4 O atoms have moved 0.6 to 0.8 Å away from the defect's site.", "The defect's own relaxation in HSE06 gained 0.12 eV at +4, 0.14 eV at +3, 0.05 eV at +2, 0.04 eV at +1, 0.02 eV at 0, 0.01 eV at −1, 0.02 eV at −2, 0.02 eV at −3 and 0.02 eV at −4.", "At a charge of +3 the defect can capture an electron from the conduction-band bottom, which frees 4.54 eV. The atoms then move, by 3.4 amu^½ Å in mass-weighted distance, and give 1.33 eV to phonons, so the emission peaks at 3.21 eV. Of that relaxation, 0.37 eV is the correction for the cell's size, mostly for the ions' polarisation beyond it. The motion and its forces are only those within the cell. By the forces that set off that motion, the phonons' mean energy is 91 meV, and so the Huang–Rhys factor is 15. That makes the band 0.82 eV wide at half its height in the cold, and 0.84 eV at 300 K. The two states' parabolas cross 1.9 eV up, which is the classical barrier to capture without light. Any error in HSE06's gap passes into these energies. Stiff modes rule the phonons' mean energy, so the Huang–Rhys factor is a lower bound. This isn't the light of a transition within Au's own d or f shells, which wasn't calculated. In our one test, HSE06 put the emission of C in GaN 0.6 eV too low.", "In the study in r²SCAN, but for the move of the valence-band top to HSE06's, the last hole at a charge of +3 and +2 is bound hardly more deeply, if at all, than one that traps itself in the perfect crystal, which gains 0.50 eV with its self-interaction avoided. So it may belong or pass to the host, and those charges may not be stable. HSE06 often makes so wide a gap too narrow, by a few tenths of an eV or, in the widest, by over 2 eV, so levels may lie further from one edge or both than is given, and one just inside the true gap may be missed.", "The functionals r²SCAN and HSE06 agree that this defect can turn positive (a donor level) or negative (an acceptor level), but not on its charges: in r²SCAN it is stable at a charge of +3, +2, 0, −2 and −4; in HSE06 at +4, +3, +2, 0, −2 and −4. A level counts here however deep it is, and needn't dope the crystal. In r²SCAN a state at a disputed charge isn't counted, so that difference may not be real. Further charges may be stable in r²SCAN. Of the levels that can be compared, (+2/0) differs most: r²SCAN and HSE06 put it 22% and 24% of the way up their gaps, and differ by 2% of the gap. These results aren't independent: the hybrid starts from r²SCAN's structures and spins and tries no other charge, and r²SCAN takes HSE06's band edges. The defect wasn't calculated in DD-RSH-CAM.", "Across a series of dopants on La's site in this crystal, r²SCAN and HSE06 mostly agree on the trend of the levels that both give as values. Among 10 dopants, 46 pairs of those levels have the same charges and lie at least 5% of the gap apart in some functional, and both put 45 of these pairs in the same order. That leaves out any level that one of them doesn't settle, on which they may agree less. On whether a dopant can turn positive, negative, both or neither anywhere in the gap, they agree for 9 of the 9 whose stable charges both give. DD-RSH-CAM has too few of those levels to be compared."]}, "run_times": {"this_property": ["Our DFT code, r²SCAN single point (5 atoms, 144 k-points): 5 s on 4 vCPUs (AMD EPYC).", "Our DFT code, HSE06 single point with band energies (5 atoms, 75 k-points, bands at 7 k-points): 27 s on 16 vCPUs (AMD EPYC).", "Our DFT code, r²SCAN single point with band energies (5 atoms, 288 k-points, bands at 4 k-points): 5 s on 4 vCPUs (AMD EPYC).", "Our DFT code, r²SCAN DFPT Γ-point phonons, permittivity and Born charges with their ground state (5 atoms, 144 k-points, further k-points of its own for the field's response): 17 s on 4 vCPUs (AMD EPYC).", "pydefect, finite-size charge corrections, 76 runs: 1 to 7 s each on 4 vCPUs, summing to 3.4 min.", "Its runs, timed or not, include those on the perfect crystal, and the semilocal search for the defect's structures."]}}